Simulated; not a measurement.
{"formula": "Al2O3", "space_group": "Pm", "property": "electric field gradients and quadrupole couplings", "method": {"name": "r²SCAN", "program": "dft", "known_error": "In our tests on 74 crystals, 83 quadrupole couplings of various elements lay typically 10% from the measured ones, and within 25% four times in five, though small ones can be far off."}, "notes": ["The gradients are for atoms at rest. Vzz is the tensor's principal value of largest size. A coupling is the size of eQVzz/h, for the isotope's tabulated quadrupole moment Q (Stone, IAEA, INDC(NDS)-0833, 2021). A site's number counts its element's sites in the structure's order.", "The remaining notes are on the crystal's structure and ground state.", "The gap in r²SCAN is typically 20 to 30% too narrow, by our tests."], "caution": "Some of these results are doubtful; see the notes after them.", "values": {"sites": {"Al1": {"Vzz_1e21_V_per_m2": 1.75, "asymmetry": 0.17, "Vzz_axis": "at 70° to its shortest bond (to O)", "isotope": "27Al", "quadrupole_coupling_size_MHz": 6.19, "highest_NQR_line_MHz": 1.85}, "Al2": {"Vzz_1e21_V_per_m2": 1.86, "asymmetry": 0.65, "Vzz_axis": "towards a neighbouring O", "isotope": "27Al", "quadrupole_coupling_size_MHz": 6.58, "highest_NQR_line_MHz": 1.84}, "Al3": {"Vzz_1e21_V_per_m2": 2.52, "asymmetry": 0.84, "Vzz_axis": "at 89° to its shortest bond (to O)", "isotope": "27Al", "quadrupole_coupling_size_MHz": 8.94, "highest_NQR_line_MHz": 2.43}, "Al4": {"Vzz_1e21_V_per_m2": 4.64, "asymmetry": 0.13, "Vzz_axis": "at 87° to its shortest bond (to O)", "isotope": "27Al", "quadrupole_coupling_size_MHz": 16.4, "highest_NQR_line_MHz": 4.91}, "Al5": {"Vzz_1e21_V_per_m2": 2.37, "asymmetry": 0.78, "Vzz_axis": "at 87° to its shortest bond (to O)", "isotope": "27Al", "quadrupole_coupling_size_MHz": 8.4, "highest_NQR_line_MHz": 2.31}, "Al6": {"Vzz_1e21_V_per_m2": -2.29, "asymmetry": 0.9, "Vzz_axis": "towards a neighbouring O", "isotope": "27Al", "quadrupole_coupling_size_MHz": 8.1, "highest_NQR_line_MHz": 2.18}, "O1": {"Vzz_1e21_V_per_m2": -3.06, "asymmetry": 0.66, "isotope": "17O", "quadrupole_coupling_size_MHz": 1.89, "highest_NQR_line_MHz": 0.531}, "O2": {"Vzz_1e21_V_per_m2": 0.49, "asymmetry": 0.62, "isotope": "17O", "quadrupole_coupling_size_MHz": 0.305, "highest_NQR_line_MHz": 0.086}, "O3": {"Vzz_1e21_V_per_m2": -2.71, "asymmetry": 0.32, "isotope": "17O", "quadrupole_coupling_size_MHz": 1.68, "highest_NQR_line_MHz": 0.493}, "O4": {"Vzz_1e21_V_per_m2": -1.44, "asymmetry": 0.66, "isotope": "17O", "quadrupole_coupling_size_MHz": 0.888, "highest_NQR_line_MHz": 0.249}, "O5": {"Vzz_1e21_V_per_m2": -3.84, "asymmetry": 0.31, "isotope": "17O", "quadrupole_coupling_size_MHz": 2.37, "highest_NQR_line_MHz": 0.7}, "O6": {"Vzz_1e21_V_per_m2": -3.32, "asymmetry": 0.42, "isotope": "17O", "quadrupole_coupling_size_MHz": 2.06, "highest_NQR_line_MHz": 0.597}, "O7": {"Vzz_1e21_V_per_m2": -4.36, "asymmetry": 0.04, "isotope": "17O", "quadrupole_coupling_size_MHz": 2.7, "highest_NQR_line_MHz": 0.81}, "O8": {"Vzz_1e21_V_per_m2": -4.43, "asymmetry": 0.01, "isotope": "17O", "quadrupole_coupling_size_MHz": 2.74, "highest_NQR_line_MHz": 0.823}, "O9": {"Vzz_1e21_V_per_m2": -4.47, "asymmetry": 0.31, "isotope": "17O", "quadrupole_coupling_size_MHz": 2.77, "highest_NQR_line_MHz": 0.816}}}, "structure": {"cell": {"a": 7.203, "b": 3.043, "c": 7.588, "beta": 90.66}, "sites": [["Al", "1a", 0, 0, 0], ["Al", "1a", 0.0011, 0, 0.3859], ["Al", "1a", 0.3799, 0, 0.1026], ["Al", "1a", 0.4267, 0, 0.5447], ["Al", "1b", 0.2023, 0.5, 0.7536], ["Al", "1b", 0.6871, 0.5, 0.2425], ["O", "1a", 0.1555, 0, 0.2026], ["O", "1a", 0.1674, 0, 0.5714], ["O", "1a", 0.2551, 0, 0.8905], ["O", "1a", 0.5385, 0, 0.345], ["O", "1a", 0.8093, 0, 0.1482], ["O", "1b", 0.4433, 0.5, 0.6536], ["O", "1b", 0.4964, 0.5, 0.0806], ["O", "1b", 0.8783, 0.5, 0.416], ["O", "1b", 0.9797, 0.5, 0.8769]], "relaxed_in": "r²SCAN", "starting_structure": "a calculated one from the Alexandria database"}, "ground_state": {"method": "r²SCAN", "program": "dft", "energy_above_hull_meV_per_atom": 114, "magnetic_order": "none"}, "notes_on_the_results": {"notes": ["By Löwdin's projections, Al3's p orbital along the axis of Vzz holds 0.39 electrons, and the two across it 0.39 each on average; Al4's p orbital along the axis of Vzz holds 0.34 electrons, and the two across it 0.39 each on average; Al5's p orbital along the axis of Vzz holds 0.38 electrons, and the two across it 0.41 each on average. These counts move charge from anions to cations, so they compare only between sites with like neighbours, and to about 0.03 electron. In our tests an imbalance of under 0.2 electron followed the gradient poorly.", "Where the asymmetry is near 1, Vzz's sign and axis say little.", "The remaining notes are on the crystal's structure and ground state.", "The crystal lies 114 meV per atom above another structure of this formula, a measured one (COD 2300448) in space group R-3c."]}, "run_times": {"this_property": ["r²SCAN single point with electric field gradients (15 atoms, 216 k-points): 29 s on 4 vCPUs (Intel Xeon).", "r²SCAN single point (15 atoms, 216 k-points): 47 s on 4 vCPUs (Intel Xeon).", "Together these used 5.1 vCPU-minutes."]}}